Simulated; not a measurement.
{"formula": "Ac2(CN2)S2", "space_group": "C2/m", "property": "relaxed structure and formation energy", "method": {"name": "r²SCAN", "program": "dft", "known_error": "On compounds other than oxides and halides in our tests, it missed measured formation enthalpies by 0.06 eV per atom and volumes by 1.6% on average."}, "notes": ["A learned potential took the relaxation's first steps, and DFT finished it. No distortion of lower symmetry was looked for, except any that an order of spins or orbitals brings, so the crystal may be unstable against one.", "The values with spin–orbit coupling rest on a further run, with no atom moved. All the others leave it out.", "The hull is built from a list of measured and predicted phases of these elements, in the same method. Most of those were relaxed by a learned potential and then loosely by DFT, which in a few left the potential's cell as it was.", "Our list of phases has no other structure of this formula, so none was compared.", "Actinium has no stable isotope, so this crystal is radioactive.", "The gap in r²SCAN is typically 20 to 30% too narrow, by our tests."], "values": {"formation_energy_eV_per_atom": -1.728, "energy_above_hull_meV_per_atom": 0, "cohesive_energy_eV_per_atom": 6.04, "band_gap_eV": 3.46, "gap_is_direct": false, "least_direct_gap_eV": 3.71, "density_g_per_cm3": 5.94, "volume_Å3_per_atom": 22.28, "magnetic_order": "none", "formation_energy_with_spin_orbit_eV_per_atom": -1.724, "band_gap_with_spin_orbit_eV": 3.45, "least_direct_gap_with_spin_orbit_eV": 3.69, "dimensions_of_bonding": 3, "is_polar": false, "nearest_neighbours_Å": {"C–N": 1.23, "Ac–N": 2.77, "Ac–S": 2.98}, "neighbours": {"Ac": "3 N at 2.77 Å and 4 S (1 at 2.98, 1 at 2.99 and 2 at 3.00 Å)", "C": "2 N at 1.23 Å (180° apart)", "N": "1 C at 1.23 Å and 3 Ac at 2.77 Å", "S": "4 Ac (1 at 2.98, 1 at 2.99 and 2 at 3.00 Å)"}, "lowest_mixture_of_other_formulas": [{"formula": "Ac2(CN2)3", "space_group": "C2/m", "share_of_atoms": 0.524, "formation_energy_eV_per_atom": -0.928, "structure_is_by_analogy": true}, {"formula": "Ac2S3", "space_group": "Pnma", "share_of_atoms": 0.476, "formation_energy_eV_per_atom": -2.536, "structure_is_by_analogy": true}], "energy_above_that_mixture_meV_per_atom": -34}, "structure": {"cell": {"a": 9.623, "b": 4.473, "c": 7.314, "beta": 97.7}, "sites": [["Ac", "4i", 0.3204, 0, 0.2505], ["C", "2a", 0, 0, 0], ["N", "4i", 0.1158, 0, 0.9464], ["S", "4i", 0.3675, 0, 0.6627]], "relaxed_in": "r²SCAN", "before_relaxation": {"source": "a calculated one from the Alexandria database", "space_group": "C2/m", "cell": {"a": 9.607, "b": 4.468, "c": 7.368, "beta": 97.8}, "sites": [["Ac", "4i", 0.3196, 0, 0.2518], ["C", "2a", 0, 0, 0], ["N", "4i", 0.1167, 0, 0.9461], ["S", "4i", 0.3676, 0, 0.6601]]}}, "notes_on_the_results": {"notes": ["Through its 3 N and 4 S, Ac shares edges with 7 Ac, and corners with 4 Ac. That count leaves out C.", "The formation energy is relative to fcc Ac, graphite, N₂ molecules and orthorhombic S₈.", "No moments survive from a start with parallel spins.", "The band gap is indirect, from a point near k = (0, 0.35, 0.5) to a point near k = (0.83, 0.24, 0.22). The least direct gap lies at a point near k = (1, 0.16, 0). Here k is in the reciprocal axes of the conventional cell."]}, "run_times": {"relaxation_and_ground_state": ["The learned potential PET-MAD, first guess at the structure, which DFT may not use (7 atoms): 18 s on 4 vCPUs (AMD EPYC).", "r²SCAN single point, 3 runs (7 atoms): from 12 s (50 k-points) to 33 s (60 k-points, spin-polarised) on 4 vCPUs (Intel Xeon), summing to 74 s.", "r²SCAN relaxation (7 atoms, 60 k-points, 8 steps): 80 s on 4 vCPUs (Intel Xeon).", "r²SCAN single point with band energies, 3 runs (7 atoms, 64 k-points): from 14 s (bands at 15 k-points) to 27 s (bands at 127 k-points) on 4 vCPUs (Intel Xeon), summing to 60 s.", "r²SCAN+SOC single point with band energies (7 atoms, 50 k-points, bands at 15 k-points): 10 s on 16 vCPUs (AMD EPYC).", "Together these used 18 vCPU-minutes."]}}